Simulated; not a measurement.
{"formula": "AuGeSiP3", "space_group": "Cm", "property": "relaxed structure and formation energy", "method": {"name": "r²SCAN", "program": "dft", "known_error": "On compounds other than oxides and halides in our tests, it missed measured formation enthalpies by 0.06 eV per atom and volumes by 1.6% on average. Its competing phases and elements may have used any of our builds. Put on one zero, their energies agreed within 0.13 meV per atom in nine of ten, but about one magnetic run in fifty ended in another state."}, "notes": ["A learned potential took the relaxation's first steps, and DFT finished it. No distortion of lower symmetry was looked for, except any that an order of spins or orbitals brings, so the crystal may be unstable against one.", "The values with spin–orbit coupling rest on a further run, with no atom moved. All the others leave it out.", "The hull is built from a list of measured and predicted phases of these elements, in the same method. Most of those were relaxed by a learned potential and then loosely by DFT, which in a few left the potential's cell as it was.", "In our tests the cohesive energies of 22 transition metals missed by 0.4 eV per atom on average, and a compound carries its elements' errors in proportion.", "A label such as P1 counts that element's sites, in the structure's order.", "Our list of phases has no other structure of this formula, so none was compared."], "caution": "Some of these results are doubtful; see the notes after them.", "values": {"formation_energy_eV_per_atom": -0.109, "energy_above_hull_meV_per_atom": 61, "cohesive_energy_eV_per_atom": 3.8, "band_gap_eV": 0.0, "states_at_fermi_level_per_eV_per_atom": 0.1, "unenhanced_sommerfeld_coefficient_mJ_per_K2_per_mol_of_atoms": 0.24, "density_g_per_cm3": 5.45, "volume_Å3_per_atom": 19.84, "magnetic_order": "none", "formation_energy_with_spin_orbit_eV_per_atom": -0.117, "band_gap_with_spin_orbit_eV": 0.0, "states_at_fermi_level_with_spin_orbit_per_eV_per_atom": 0.09, "dimensions_of_bonding": 3, "is_polar": true, "nearest_neighbours_Å": {"Si–P": 2.21, "Ge–P": 2.3, "Au–P": 2.39}, "neighbours": {"Au": "4 P (1 at 2.39, 1 at 2.41 and 2 at 2.43 Å) [AuP₄ tetrahedron, angles 103 to 111°]", "Ge": "4 P (1 at 2.30, 1 at 2.36 and 2 at 2.37 Å) [GeP₄ tetrahedron]", "Si": "4 P (1 at 2.21, 1 at 2.26 and 2 at 2.31 Å) [SiP₄ tetrahedron]", "P1": "2 Si at 2.31 Å, 1 Ge at 2.36 Å and 1 Au at 2.41 Å", "P2": "1 Si at 2.21 Å, 1 Ge at 2.30 Å and 2 Au at 2.43 Å", "P3": "1 Si at 2.26 Å, 2 Ge at 2.37 Å and 1 Au at 2.39 Å"}, "shortest_distances_of_other_pairs_Å": {"Ge–Si": 3.76, "Au–Au": 3.8, "Ge–Ge": 3.8, "Si–Si": 3.8, "Au–Ge": 3.8, "Au–Si": 3.83}, "lowest_mixture_of_other_formulas": [{"formula": "SiP2", "space_group": "Pbam", "share_of_atoms": 0.5, "formation_energy_eV_per_atom": -0.158, "structure_is_from": "the Materials Project"}, {"formula": "AuGeP", "space_group": "Cc", "share_of_atoms": 0.5, "formation_energy_eV_per_atom": -0.181, "structure_is_from": "our own calculations"}], "energy_above_that_mixture_meV_per_atom": 61}, "structure": {"cell": {"a": 12.633, "b": 3.796, "c": 5.508, "beta": 115.67}, "sites": [["Au", "2a", 0, 0, 0], ["Ge", "2a", 0.3338, 0, 0.3345], ["Si", "2a", 0.664, 0, 0.6634], ["P", "2a", 0.17, 0, 0.9095], ["P", "2a", 0.5036, 0, 0.2789], ["P", "2a", 0.8255, 0, 0.5839]], "relaxed_in": "r²SCAN", "before_relaxation": {"source": "a calculated one from the Open Quantum Materials Database", "space_group": "Cm", "cell": {"a": 12.717, "b": 3.85, "c": 5.533, "beta": 115.62}, "sites": [["Au", "2a", 0, 0, 0], ["Ge", "2a", 0.3328, 0, 0.3288], ["Si", "2a", 0.6642, 0, 0.6593], ["P", "2a", 0.169, 0, 0.9016], ["P", "2a", 0.5037, 0, 0.2734], ["P", "2a", 0.8254, 0, 0.5793]]}}, "notes_on_the_results": {"notes": ["The states at the Fermi level are averaged over about 0.1 eV. Its bands overlap so little that this average may be what gives it most of them, so they and the Sommerfeld coefficient are only rough.", "Through its 4 P, Au shares corners with 2 Au (Au–P–Au 103°), 5 Ge and 5 Si. Through its 4 P, Ge shares corners with 5 Au, 2 Ge (Ge–P–Ge 106°) and 5 Si. Through its 4 P, Si shares corners with 5 Au, 5 Ge and 2 Si (Si–P–Si 110°).", "The formation energy is relative to fcc Au, diamond Ge, diamond Si and black P (measured enthalpies usually start from red P or else from white P, which lies higher).", "No moments survive from a start with parallel spins.", "It has no gap, as the valence and conduction bands overlap, by at least 0.20 eV.", "With spin–orbit coupling it has no gap, as the valence and conduction bands overlap by at least 0.18 eV. Without it there is none, as they overlap by at least 0.20 eV. The two overlaps come from different k-points, so a change in them needn't all be the coupling's.", "Its bands, in r²SCAN, touch or overlap only slightly, and that functional can close a real gap."]}, "run_times": {"relaxation_and_ground_state": ["The learned potential PET-MAD, first guess at the structure, which DFT may not use (6 atoms): 14 s on 4 vCPUs (AMD EPYC).", "r²SCAN single point, 3 runs (6 atoms): from 11 s (243 k-points, light settings) to 18 s (243 k-points, spin-polarised, light settings) on 4 vCPUs (AMD EPYC), summing to 45 s.", "r²SCAN single point (6 atoms, 972 k-points): 15 s on 16 vCPUs (AMD EPYC).", "r²SCAN relaxation (6 atoms, 320 k-points, 6 steps): 14 s on 16 vCPUs (AMD EPYC).", "r²SCAN single point with band energies, 2 runs (6 atoms, 384 k-points): 16 s (bands at 483 k-points) and 31 s (bands at 1,745 k-points) on 16 vCPUs (AMD EPYC).", "r²SCAN single point with band energies, 2 runs (6 atoms, 384 k-points): 21 s (bands at 11 k-points) and 23 s (bands at 22 k-points) on 4 vCPUs (AMD EPYC).", "r²SCAN single point with density of states (6 atoms, 144 k-points, 1,152-point k-mesh for the density of states): 15 s on 16 vCPUs (AMD EPYC).", "r²SCAN+SOC single point with density of states (6 atoms, 144 k-points, 1,152-point k-mesh for the density of states): 25 s on 16 vCPUs (AMD EPYC).", "r²SCAN+SOC single point with band energies (6 atoms, 144 k-points, bands at 14 k-points): 12 s on 16 vCPUs (AMD EPYC).", "Together these used 41 vCPU-minutes."]}}